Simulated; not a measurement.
{"formula": "Ba12Sr3Ca", "space_group": "P4/mmm", "property": "Bader charges", "method": {"name": "r²SCAN, with Bader's analysis of the density", "program": "our DFT code", "known_error": "In our tests on over 100 crystals, our DFT code's and VASP's mean charges of an element differed by 0.01 e in the median, and by about 0.3 e at most, in perchlorates, where our DFT code's match a calculation with all the electrons."}, "notes": ["Sites are numbered by element in the order of the structure's list, and are given only where an element's atoms differ by 0.05 e or more.", "A Bader charge is not an oxidation state: in a salt it's usually smaller, and in an alloy it also counts how the atoms share the space.", "Our own script averages the atoms' charges, and gives any maximum of the density on a bond between two like atoms of a non-metal or metalloid to those atoms."], "caution": "Some of these results are doubtful; see the notes after them.", "values": {"mean_charges_e": null}, "structure": {"cell": {"a": 7.047, "c": 20.582}, "sites": [["Ba", "1a", 0, 0, 0], ["Ba", "1b", 0, 0, 0.5], ["Ba", "2g", 0, 0, 0.252], ["Ba", "4i", 0, 0.5, 0.1262], ["Ba", "4i", 0, 0.5, 0.3789], ["Sr", "1c", 0.5, 0.5, 0], ["Sr", "2h", 0.5, 0.5, 0.2526], ["Ca", "1d", 0.5, 0.5, 0.5]], "relaxed_in": "r²SCAN", "starting_structure": "a calculated one from the Alexandria database"}, "ground_state": {"method": "r²SCAN", "program": "our DFT code", "energy_above_hull_meV_per_atom": 11, "magnetic_order": "ferromagnetic", "kind_of_order_is_decided_in_this_method": false}, "notes_on_the_results": {"notes": ["A run for this analysis departs from the ground state's: a moment differs by 0.82 μB. So one of the two isn't converged, or they are in different states. For that reason its figures, which follow, don't count as the crystal's values.", "Bader charges, in e, as each element's mean: Ba +0.23, Sr −0.56 and Ca −1.11.", "Where an element's atoms differ, their charges by site are: Ba1 −0.01, Ba2 −0.06, Ba3 +0.04, Ba4 +0.28 and Ba5 +0.42.", "The atoms' regions have mean volumes, in Å³, of: Ba 59.4, Sr 75.8 and Ca 82.4.", "The remaining notes are on the crystal's structure and ground state.", "The magnetic order is undecided, since no order with opposed spins was tried. DFT often gives a metal weak moments that the real one lacks, so this one's may not be real."]}, "run_times": {"this_property": ["Our DFT code, r²SCAN single point with Bader charges, 2 runs (16 atoms, 256 k-points, spin-polarised): 8.2 to 12 min each on 16 vCPUs (AMD EPYC)."]}}